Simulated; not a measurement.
{"formula": "MgPt2In", "space_group": "P4/mmm", "property": "Bader charges", "method": {"name": "r²SCAN, with Bader's analysis of the density", "program": "our DFT code", "known_error": "In our tests on over 100 crystals, our DFT code's and VASP's mean charges of an element differed by 0.01 e in the median, and by about 0.3 e at most, in perchlorates, where our DFT code's match a calculation with all the electrons."}, "notes": ["A Bader charge is not an oxidation state: in a salt it's usually smaller, and in an alloy it also counts how the atoms share the space.", "Our own script averages the atoms' charges, and gives any maximum of the density on a bond between two like atoms of a non-metal or metalloid to those atoms.", "Electrons between the atoms, as in an electride, count as an atom's unless the density has a maximum there.", "The values leave out spin–orbit coupling."], "caution": "The crystal's structure or ground state is in some doubt; see the notes after the results.", "structure": {"cell": {"a": 4.185, "c": 3.77}, "sites": [["Mg", "1a", 0, 0, 0], ["Pt", "2e", 0, 0.5, 0.5], ["In", "1c", 0.5, 0.5, 0]], "relaxed_in": "r²SCAN", "starting_structure": "a calculated one from the Alexandria database"}, "values": {"mean_charges_e": {"Mg": 1.64, "Pt": -1.16, "In": 0.69}, "mean_basin_volumes_Å3": {"Mg": 5.2, "Pt": 22.6, "In": 15.5}}, "ground_state": {"method": "r²SCAN", "program": "our DFT code", "energy_above_hull_meV_per_atom": 20, "magnetic_order": "none"}, "notes_on_the_results": {"notes": ["The remaining notes are on the crystal's structure and ground state.", "The crystal's relaxation began in space group Cmmm with 4 atoms in the primitive cell, and ended within 0.03 Å of the higher symmetry of space group P4/mmm.", "Learned potentials relaxed some other structures of this formula and put them higher, and DFT didn't calculate them, so one may still be lower."]}, "run_times": {"this_property": ["Our DFT code, r²SCAN single point with Bader charges (4 atoms, 3,146 k-points): 16 s on 4 vCPUs (AMD EPYC)."]}}